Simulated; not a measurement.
{"formula": "EuPd2Ge", "space_group": "Pnma", "property": "plasma frequency and Fermi velocity", "method": {"name": "r²SCAN", "program": "The DFT code and BoltzTraP2 26.3.1", "known_error": "In our tests on 28 metals, its plasma frequencies missed the measured ones by 13% in the median and were mostly too high, most of all in the magnets Fe and FeSn, at 1.7 and 2.6 times the measured."}, "notes": ["BoltzTraP2 interpolated the bands from 1358 irreducible k-points. The sums over the Fermi surface are at 300 K, without spin–orbit coupling. The plasma frequency is Drude's, unscreened. All electrons are taken to have one mean free path λ, which isn't calculated. Correlations that make electrons heavier are left out.", "These are the figures of the magnetic order that is given, and can change much with that order.", "The remaining notes are on the crystal's structure and ground state.", "r²SCAN puts Eu's filled 4f levels too high, which narrows the gap of a compound of divalent Eu or closes it, and its volume can be 5% too small. It also binds trivalent Eu too weakly, by about 0.6 eV for each Eu atom beyond its usual error, in our test against measurement.", "r²SCAN can choose the wrong magnetic order in a metal."], "caution": "The crystal's structure or ground state is in some doubt; see the notes after the results.", "structure": {"cell": {"a": 7.695, "b": 7, "c": 5.726}, "sites": [["Eu", "4c", 0.0283, 0.25, 0.1398], ["Pd", "8d", 0.169, 0.0543, 0.5945], ["Ge", "4c", 0.3728, 0.25, 0.8566]], "relaxed_in": "r²SCAN", "starting_structure": "a calculated one from the Materials Project"}, "values": {"plasma_frequency_eV": 2.4, "rms_fermi_velocity_1e5_m_per_s": 2.21, "resistivity_times_mean_free_path_1e-16_ohm_m2": 20.9, "lowest_plasma_frequency_eV": 2.02, "highest_plasma_frequency_eV": 2.9, "resistivity_times_mean_free_path_along_best_axis_1e-16_ohm_m2": 15.2, "resistivity_times_mean_free_path_along_worst_axis_1e-16_ohm_m2": 27.1}, "ground_state": {"method": "r²SCAN", "program": "dft", "energy_above_hull_meV_per_atom": 0, "magnetic_order": "antiferromagnetic", "kind_of_order_is_decided_in_this_method": false}, "notes_on_the_results": {"notes": ["The plasma frequency is 2.90 eV along b, 2.19 along a and 2.02 along c, with a root mean square of 2.40. On their own k-mesh, these sums have 0.87 states per eV and atom at the Fermi level.", "The resistivity times λ is 15.2 × 10⁻¹⁶ Ω m² along b, 24.5 along a and 27.1 along c, with a harmonic mean of 20.9.", "The remaining notes are on the crystal's structure and ground state.", "The magnetic order is undecided, since the lowest states are too close to rank with confidence."]}, "run_times": {"this_property": ["r²SCAN single point with band energies, 12 runs (16 atoms, 300 k-points, spin-polarised): from 65 s (bands at 78 k-points) to 2.5 min (bands at 320 k-points) on 16 vCPUs (AMD EPYC), summing to 22 min.", "BoltzTraP2, band interpolation and Boltzmann transport, 4 runs (16 atoms): from 7 s (36 bands, 78 irreducible k-points) to 16 s (42 bands, 1,358 irreducible k-points) on 4 vCPUs (Intel Xeon), summing to 38 s.", "Together these used 6.0 vCPU-hours."]}}